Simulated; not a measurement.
{"formula": "C8H16HgN6S2", "space_group": "C2/c", "property": "band gap", "method": {"name": "HSE06, without phonons or spin–orbit coupling, but for the values that name the coupling", "program": "dft", "known_error": "In our tests on crystals of molecules or rare-gas atoms, HSE06's gap was 2 to 4.6 eV narrower than our G₀W₀'s and 3.8 narrower than one measured band gap, though 0.3 above one edge of absorption."}, "notes": ["The change that spin–orbit coupling makes to the gap is from HSE06 made self-consistent with it."], "structure": {"cell": {"a": 18.158, "b": 7.309, "c": 13.881, "beta": 127.93}, "sites": [["Hg", "4e", 0, 0.2383, 0.25], ["C", "8f", 0.0822, 0.2918, 0.1976], ["C", "8f", 0.1288, 0.2207, 0.6569], ["C", "8f", 0.1597, 0.1008, 0.8437], ["C", "8f", 0.1809, 0.5002, 0.9907], ["N", "8f", 0.1014, 0.176, 0.7329], ["N", "8f", 0.1324, 0.3064, 0.1731], ["N", "8f", 0.2504, 0.4112, 0.1061], ["H", "8f", 0.032, 0.1616, 0.6913], ["H", "8f", 0.0665, 0.2638, 0.568], ["H", "8f", 0.1128, 0.4649, 0.9656], ["H", "8f", 0.1593, 0.1022, 0.645], ["H", "8f", 0.1848, 0.4534, 0.9194], ["H", "8f", 0.179, 0.3332, 0.6964], ["H", "8f", 0.1898, 0.3512, 0.4989], ["H", "8f", 0.2257, 0.3582, 0.1493], ["S", "8f", 0.1184, 0.0259, 0.9204]], "relaxed_in": "r²SCAN+rVV10", "starting_structure": "a measured one from the Crystallography Open Database"}, "values": {"band_gap_eV": 4.78, "gap_type": "direct", "valence_top_at": "Γ", "conduction_bottom_at": "Γ", "least_direct_gap_eV": 4.78, "band_gap_with_spin_orbit_eV": 4.72, "least_direct_gap_with_spin_orbit_eV": 4.72}, "ground_state": {"method": "r²SCAN+rVV10", "program": "dft", "energy_above_hull_meV_per_atom": 192, "band_gap_eV": 3.88, "band_gap_with_spin_orbit_eV": 3.83, "magnetic_order": "none"}, "notes_on_the_results": {"notes": ["The remaining notes are on the crystal's structure and ground state.", "Its volume ends 6% smaller than in the measured structure from which it began. The calculation leaves out thermal and zero-point expansion."]}, "run_times": {"this_property": ["HSE06 single point with band energies (66 atoms, 12 k-points, bands at 4 k-points): 44 s on 32 vCPUs (Intel Xeon).", "HSE06 single point (66 atoms, 12 k-points): 35 s on 32 vCPUs (Intel Xeon).", "HSE06+SOC single point (66 atoms, 12 k-points): 2.5 min on 32 vCPUs (Intel Xeon).", "Together these used 2.1 vCPU-hours."]}}